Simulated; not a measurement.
{"formula": "Fe2RhIr", "space_group": "P4/mmm", "property": "Bader charges", "method": {"name": "r²SCAN, with Bader's analysis of the density", "program": "our DFT code", "known_error": "In our tests on over 100 crystals, our DFT code's and VASP's mean charges of an element differed by 0.01 e in the median, and by about 0.3 e at most, in perchlorates, where our DFT code's match a calculation with all the electrons."}, "notes": ["A Bader charge is not an oxidation state: in a salt it's usually smaller, and in an alloy it also counts how the atoms share the space.", "Our own script averages the atoms' charges, and gives any maximum of the density on a bond between two like atoms of a non-metal or metalloid to those atoms.", "Electrons between the atoms, as in an electride, count as an atom's unless the density has a maximum there.", "The values leave out spin–orbit coupling.", "The remaining notes are on the crystal's structure and ground state.", "r²SCAN puts the magnetic metals Cr, Fe and Co too low in energy beside many of their compounds, so one that has been made can seem unstable, most of all where that element is among its competing phases.", "r²SCAN can give a metal moments that are too large, or that the real one lacks, and can choose the wrong order."], "caution": "The crystal's structure or ground state is in some doubt; see the notes after the results.", "values": {"mean_charges_e": {"Fe": 0.78, "Rh": -0.59, "Ir": -0.97}, "mean_basin_volumes_Å3": {"Fe": 9.6, "Rh": 15.9, "Ir": 18.1}}, "structure": {"cell": {"a": 4.22, "c": 2.985}, "sites": [["Fe", "2e", 0, 0.5, 0.5], ["Rh", "1a", 0, 0, 0], ["Ir", "1c", 0.5, 0.5, 0]], "relaxed_in": "r²SCAN", "starting_structure": "a calculated one from the Alexandria database"}, "ground_state": {"method": "r²SCAN", "program": "our DFT code", "energy_above_hull_meV_per_atom": 6, "magnetic_order": "antiferromagnetic"}, "notes_on_the_results": {"notes": ["The remaining notes are on the crystal's structure and ground state.", "The crystal's relaxation moved far from the starting structure.", "The crystal's relaxation began in space group Cmmm with 4 atoms in the primitive cell, and ended within 0.03 Å of the higher symmetry of space group P4/mmm."]}, "run_times": {"this_property": ["Our DFT code, r²SCAN single point with Bader charges (8 atoms, 810 k-points, spin-polarised): 22 s on 16 vCPUs (Intel Xeon)."]}}